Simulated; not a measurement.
{"formula": "La3YIr2", "space_group": "C2/m", "property": "Mössbauer parameters", "of": {"nucleus": "193Ir"}, "method": {"name": "r²SCAN", "program": "dft", "known_error": "These runs use the DFT code's usual PAW data, as the ground state did."}, "notes": ["The hyperfine field rests on the calculated magnetic order, leaves out its orbital and dipolar parts, which can be as large, and isn't given as a value. It has hardly been tested at this nucleus, and may be several times off.", "Spin–orbit coupling is left out, which can move the gradients at and beside Ir. In our tests it moved some heavy elements' by next to nothing, and Bi's in Bi₂Se₃ by over half.", "The gradients are those of the magnetic state, whose order, uneven filling of the orbitals or slight distortion can give a site a gradient or an asymmetry that the structure's symmetry forbids."], "caution": "The crystal's structure or ground state is in some doubt; see the notes after the results.", "values": {"sites": {"Ir1": {"isomer_shift_mm_per_s": 3.33, "quadrupole_splitting_mm_per_s": -2.74, "Vzz_1e21_V_per_m2": -16.5, "asymmetry": 0.68, "Vzz_axis": "along c", "contact_hyperfine_field_T": null}, "Ir2": {"isomer_shift_mm_per_s": 3.19, "quadrupole_splitting_mm_per_s": -4.62, "Vzz_1e21_V_per_m2": -28.7, "asymmetry": 0.51, "Vzz_axis": "at 90° to its shortest bond (to La)", "contact_hyperfine_field_T": null}}, "mean_isomer_shift_mm_per_s": 3.26}, "structure": {"cell": {"a": 17.097, "b": 4.357, "c": 11.545, "beta": 119.02}, "sites": [["La", "4i", 0.048, 0, 0.2325], ["La", "4i", 0.2117, 0, 0.5945], ["La", "4i", 0.3296, 0, 0.9737], ["Y", "4i", 0.4236, 0, 0.3361], ["Ir", "4i", 0.138, 0, 0.8384], ["Ir", "4i", 0.384, 0, 0.5719]], "relaxed_in": "r²SCAN", "starting_structure": "a calculated one from the Alexandria database"}, "ground_state": {"method": "r²SCAN", "program": "dft", "energy_above_hull_meV_per_atom": 21, "magnetic_order": "ferromagnetic"}, "notes_on_the_results": {"notes": ["The parameters are for atoms at rest. Velocities are for the γ ray of 73 keV. The splitting has the sign of eQVzz, for the ground level's tabulated quadrupole moment Q of +751 mb (Stone, IAEA, INDC(NDS)-0833, 2021). A site's number counts its element's sites in the structure's order.", "At Ir1 the calculation gives a contact hyperfine field of +1.4 T, counted as positive along the crystal's net spin moment.", "At Ir2 the calculation gives a contact hyperfine field of +5.1 T, counted as positive along the crystal's net spin moment.", "By Löwdin's projections in the DFT code, Ir1's d orbitals hold 8.14 electrons, and dxy + dx²−y² − (dxz + dyz)/2 − dz² is −0.03, with z along the axis of Vzz; Ir2's d orbitals hold 8.12 electrons, and dxy + dx²−y² − (dxz + dyz)/2 − dz² is −0.04, with z along the axis of Vzz. These counts move charge from anions to cations, so they compare only between sites with like neighbours, and to about 0.03 electron. A positive imbalance makes Vzz more positive, but uneven p orbitals, which aren't counted, often outweigh it.", "The isomer shift is against Ir metal, from the density at the nucleus by a straight line that is fitted to the measured shifts of 7 sites. So few sites make the known error itself unsure, and five of them are complex ions, which we calculated in salts of our own choice.", "The remaining notes are on the crystal's structure and ground state.", "DFT often gives a metal weak moments that the real one lacks, so this one's may not be real."]}, "run_times": {"this_property": ["r²SCAN single point with electric field gradients (12 atoms, 540 k-points, spin-polarised): 4.6 min on 16 vCPUs (Intel Xeon).", "r²SCAN single point with electric field gradients on a coarser k-mesh as a check (12 atoms, 240 k-points, spin-polarised): 3.3 min on 16 vCPUs (Intel Xeon).", "r²SCAN single point (12 atoms, 240 k-points, spin-polarised): 1.8 min on 16 vCPUs (AMD EPYC).", "Together these used 2.6 vCPU-hours."]}}